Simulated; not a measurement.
{"material": "amorphous SiO₂/largely crystalline HfO₂ with an oxide layer of 75% Pr and 25% Ba", "family": "dipole layers between amorphous silica and largely crystalline hafnia", "design": {"dopant": "Ba", "codopant": "Pr", "share": 75}, "added_cations_1e14_per_cm2": {"Ba": 1.81, "Pr": 5.44}, "method": "Learned potentials made this structure. NEP89 quenched the two films, and PET-MAD relaxed them, and then, with every mass set to 25 u, melted the middle of the stack at 5000 K, held it at 3200 K for 4.5 ps, cooled it to 1400 K in 9 ps and then to 100 K, and relaxed it. r²SCAN in our DFT code at 500 eV (PAW, Γ point, dipole correction) then relaxed it for up to 12 steps, towards 0.12 eV/Å. Atoms tagged 0 stayed where the potentials put them, and those tagged 2 moved as one body. The undoped stacks' and crystalline oxides' values were calculated beforehand in our DFT code, with the same PAW files. A threshold shift is the vacuum step of a blank, which is the same stack with a layer of HfO₂, less this stack's. The learned potential is poor for open 4f shells, so it melted La in place of Pr, and only the DFT relaxation tells the two apart. There Pr is trivalent, with its 4f electrons held in the core, so their levels are left out of the gap.", "check_against_measurements": "This method missed its check: for six elements, differences between mean shifts were 0.32 V off, where 0.25 was allowed and predicting no change gives 0.44. That supports a large change's direction, and not its size. The other quantities are unchecked. No measured shift was compared for Ba. No measured shift was compared for Pr.", "limits": "There is no silicon channel, gate metal or fixed charge, and the layer was put at the interface by hand. The potentials have no explicit long-range electrostatics. PET-MAD's energies favour large dipoles more than r²SCAN's do, so it probably exaggerates differences between layers. The slab's free faces can set its gap. The melt's height is fixed by an assumed volume for each oxide, which the added thickness mostly repeats.", "note": "This is one small glass. Its step scatters from glass to glass by 0.6 to 1.2 V, depending on the layer, so only the mean of many is a prediction. A state's shares are as our DFT code divides it among the atoms, and another division would give other shares.", "caution": "Some of these results are doubtful; see the notes after them.", "zero_of_the_shifts": "The blank only adds HfO₂ to HfO₂, which should shift nothing, yet its vacuum step lies 0.26 ± 0.05 V from that of the stack with no layer, for an unknown cause. So the zero of these shifts is unsure by about that much, and those from the blank were mostly more negative than the measured ones.", "threshold_shift_of_all_cells_V": {"mean": -0.905, "standard_error": 0.081, "cells": 128, "mean_from_the_stack_with_no_layer": -0.641}, "r2SCAN": {"vacuum_step_hafnia_less_silica_eV": -1.314, "slab_gap_eV": 4.175, "highest_filled_state_shares": {"O": 0.95, "Si": 0.0, "Hf": 0.02, "Ba": 0.0, "Pr": 0.03}, "lowest_empty_state_shares": {"O": 0.4, "Si": 0.0, "Hf": 0.6, "Ba": 0.0, "Pr": 0.0}, "threshold_shift_V": -0.187, "largest_force_left_eV_per_angstrom": 0.101, "dopants": {"Ba": {"effective_coordination_number": 6.66, "oxygen_bond_angstrom": 2.789, "share_of_its_oxygens_on_Si": 0.5, "share_of_its_oxygens_on_Hf": 0.64}, "Pr": {"effective_coordination_number": 5.41, "oxygen_bond_angstrom": 2.412, "share_of_its_oxygens_on_Si": 0.54, "share_of_its_oxygens_on_Hf": 0.65}}, "Si_O_Si_bridges": 39, "oxygens_on_one_Si": 19, "O_O_bonds": 0}, "structure_from_the_learned_potentials": {"cell_angstrom": [10.5, 10.5, 30.0], "elements": "O Si O O O O Si O O O Si O O O Si O O Si O Si O Si O O O Si O Si Si O Si Si O O O O Si O O O O O Si O O O O O Si Si Si Si O O O O O O O O Si O O Si Si Si O O Si O Si O O Hf O Hf Hf Hf Hf O Hf O Hf Hf O O Hf O Hf O Hf O Hf O O Hf O O O Hf O Hf O O O O O O O O O O Hf O O O O O O O O O O O Hf Hf Hf O Hf O O Hf O O O O Hf O Hf O Hf O O O Ba Ba O O Pr Pr Pr O O Pr O O O Pr O O Pr O O", "tags": "0101000010011010010001010111010000100011110111101101010110111110100100111122112212211212121122221111122122211221212221111222122111121211122221211111111111111111111", "positions_angstrom": [[2.121, 7.28, 5.421], [6.425, 8.588, 10.116], [10.264, 1.556, 8.156], [1.756, 0.443, 15.704], [2.691, 8.242, 7.911], [8.355, 8.876, 6.976], [4.831, 10.38, 6.305], [0.05, 10.174, 6.195], [6.699, 8.613, 13.536], [6.27, 8.581, 8.544], [0.687, 0.964, 6.932], [3.472, 0.688, 10.105], [1.405, 2.722, 10.183], [10.127, 7.461, 5.792], [0.98, 6.708, 11.455], [0.096, 8.623, 8.208], [5.405, 4.219, 6.571], [6.092, 5.564, 10.201], [1.073, 3.748, 7.761], [0.381, 2.865, 8.915], [3.674, 9.359, 5.726], [8.348, 3.48, 10.566], [3.021, 3.514, 5.898], [6.731, 7.052, 10.617], [0.8, 4.905, 5.437], [2.253, 4.3, 17.169], [0.759, 2.681, 12.798], [3.02, 1.399, 15.986], [0.868, 6.426, 6.005], [9.419, 8.779, 14.264], [1.425, 3.586, 6.186], [3.498, 0.993, 8.528], [4.831, 1.484, 5.831], [4.603, 10.494, 7.897], [7.245, 4.504, 9.976], [6.742, 6.724, 6.814], [9.913, 8.779, 6.746], [4.023, 2.496, 8.13], [6.7, 1.41, 14.569], [5.124, 7.634, 16.737], [5.405, 3.356, 13.296], [5.513, 3.242, 15.94], [6.857, 8.356, 7.058], [5.13, 5.274, 11.475], [3.536, 10.08, 12.502], [9.621, 3.646, 9.575], [1.937, 7.364, 12.591], [1.055, 6.288, 7.624], [7.48, 5.693, 19.617], [1.546, 3.491, 11.651], [1.317, 7.613, 8.514], [7.376, 0.681, 11.247], [0.813, 2.128, 5.783], [9.971, 7.177, 11.674], [2.126, 0.716, 7.675], [5.759, 0.84, 11.525], [3.882, 5.518, 13.723], [6.137, 9.443, 6.062], [8.55, 3.897, 12.1], [1.55, 7.23, 10.033], [4.407, 10.482, 11.241], [3.147, 3.558, 11.973], [4.355, 4.027, 20.884], [5.452, 5.758, 7.184], [5.386, 2.352, 14.599], [3.242, 7.932, 6.393], [4.287, 6.706, 6.578], [4.979, 8.981, 10.767], [4.372, 2.923, 6.586], [5.309, 5.519, 8.791], [4.35, 4.404, 12.65], [1.08, 5.07, 11.614], [6.574, 4.342, 18.888], [6.136, 3.149, 20.449], [2.569, 3.361, 22.558], [4.32, 4.775, 23.044], [3.084, 7.796, 16.909], [9.654, 3.882, 20.414], [4.319, 10.022, 23.057], [6.074, 5.887, 22.763], [5.721, 8.108, 20.486], [9.568, 3.358, 22.562], [0.819, 4.773, 23.044], [2.391, 8.344, 20.457], [3.15, 5.642, 16.669], [2.569, 0.635, 22.761], [9.431, 8.18, 20.384], [4.318, 8.649, 24.529], [9.667, 0.767, 20.191], [7.815, 3.4, 24.516], [7.007, 8.271, 17.467], [6.376, 6.711, 18.882], [9.57, 2.107, 24.146], [2.568, 8.609, 22.574], [4.316, 3.403, 24.514], [0.82, 10.021, 23.057], [9.432, 0.859, 15.046], [8.241, 9.881, 20.862], [7.582, 9.743, 16.308], [9.335, 5.423, 16.646], [9.783, 5.601, 14.658], [7.821, 4.773, 23.047], [0.819, 6.207, 24.574], [8.284, 2.303, 20.204], [4.32, 0.964, 24.574], [6.066, 3.363, 22.56], [6.067, 8.61, 22.574], [8.858, 8.294, 18.454], [7.695, 6.618, 16.404], [0.82, 0.963, 24.575], [0.822, 3.402, 24.514], [8.984, 5.311, 18.936], [2.57, 7.354, 24.153], [8.334, 0.659, 12.537], [7.825, 6.207, 24.577], [9.569, 0.63, 22.766], [6.071, 0.636, 22.763], [0.744, 7.34, 20.193], [7.696, 4.65, 20.975], [0.893, 4.661, 20.987], [0.624, 9.864, 20.859], [9.571, 5.885, 22.759], [9.568, 8.607, 22.572], [4.319, 6.208, 24.573], [4.227, 0.268, 19.065], [7.818, 10.021, 23.059], [6.07, 2.111, 24.144], [3.084, 8.151, 14.982], [2.449, 3.247, 20.426], [2.639, 4.123, 18.688], [0.435, 2.372, 20.129], [2.57, 2.112, 24.143], [4.299, 9.69, 20.926], [2.568, 5.887, 22.758], [5.683, 1.599, 19.402], [7.765, 7.052, 20.706], [7.867, 10.142, 14.311], [7.82, 0.962, 24.579], [9.571, 7.353, 24.153], [0.82, 8.648, 24.529], [6.071, 7.356, 24.155], [0.733, 4.701, 16.838], [7.815, 8.647, 24.53], [2.577, 2.968, 16.303], [7.395, 1.702, 17.362], [1.066, 10.439, 13.185], [7.519, 9.691, 10.548], [7.819, 1.941, 10.343], [5.651, 5.273, 16.823], [9.162, 2.902, 14.054], [1.59, 6.162, 14.599], [5.896, 9.318, 18.887], [1.08, 7.551, 16.545], [8.431, 6.967, 13.224], [4.019, 7.157, 20.428], [3.96, 0.789, 17.161], [2.858, 9.027, 18.568], [4.408, 7.942, 13.191], [9.646, 0.503, 18.311], [8.413, 3.818, 16.254], [10.328, 9.648, 16.601], [2.945, 1.435, 19.939], [3.968, 1.539, 14.643]]}, "structure_after_r2SCAN": {"cell_angstrom": [10.5, 10.5, 30.0], "elements": "O Si O O O O Si O O O Si O O O Si O O Si O Si O Si O O O Si O Si Si O Si Si O O O O Si O O O O O Si O O O O O Si Si Si Si O O O O O O O O Si O O Si Si Si O O Si O Si O O Hf O Hf Hf Hf Hf O Hf O Hf Hf O O Hf O Hf O Hf O Hf O O Hf O O O Hf O Hf O O O O O O O O O O Hf O O O O O O O O O O O Hf Hf Hf O Hf O O Hf O O O O Hf O Hf O Hf O O O Ba Ba O O Pr Pr Pr O O Pr O O O Pr O O Pr O O", "tags": "0101000010011010010001010111010000100011110111101101010110111110100100111122112212211212121122221111122122211221212221111222122111121211122221211111111111111111111", "positions_angstrom": [[2.121, 7.28, 5.421], [6.442, 8.526, 10.114], [10.264, 1.556, 8.156], [1.687, 0.2, 15.685], [2.691, 8.242, 7.911], [8.355, 8.876, 6.976], [4.831, 10.38, 6.305], [0.05, 10.174, 6.195], [6.642, 8.332, 13.427], [6.27, 8.581, 8.544], [0.687, 0.964, 6.932], [3.464, 0.63, 10.096], [1.424, 2.649, 10.143], [10.127, 7.461, 5.792], [0.921, 6.597, 11.408], [0.096, 8.623, 8.208], [5.405, 4.219, 6.571], [6.106, 5.493, 10.185], [1.073, 3.748, 7.761], [0.381, 2.865, 8.915], [3.674, 9.359, 5.726], [8.341, 3.441, 10.564], [3.021, 3.514, 5.898], [6.738, 6.98, 10.595], [0.8, 4.905, 5.437], [2.192, 4.087, 17.138], [0.79, 2.589, 12.762], [2.951, 1.162, 15.966], [0.868, 6.426, 6.005], [9.371, 8.514, 14.142], [1.425, 3.586, 6.186], [3.498, 0.993, 8.528], [4.831, 1.484, 5.831], [4.603, 10.494, 7.897], [7.25, 4.436, 9.907], [6.742, 6.724, 6.814], [9.913, 8.779, 6.746], [4.023, 2.496, 8.13], [6.533, 1.057, 14.528], [5.08, 7.335, 16.733], [5.386, 3.199, 13.321], [5.529, 2.985, 15.94], [6.857, 8.356, 7.058], [5.187, 5.157, 11.483], [3.541, 9.949, 12.47], [9.644, 3.637, 9.616], [1.764, 7.318, 12.599], [1.055, 6.288, 7.624], [7.493, 5.332, 19.572], [1.599, 3.383, 11.615], [1.317, 7.613, 8.514], [7.362, 0.63, 11.221], [0.813, 2.128, 5.783], [9.861, 6.892, 11.503], [2.126, 0.716, 7.675], [5.746, 0.776, 11.471], [3.804, 5.378, 13.622], [6.137, 9.443, 6.062], [8.481, 3.862, 12.104], [1.545, 7.212, 10.034], [4.399, 10.398, 11.216], [3.208, 3.38, 11.89], [4.37, 3.666, 20.834], [5.452, 5.758, 7.184], [5.323, 2.132, 14.589], [3.242, 7.932, 6.393], [4.287, 6.706, 6.578], [4.983, 8.902, 10.738], [4.372, 2.923, 6.586], [5.309, 5.519, 8.791], [4.364, 4.245, 12.616], [1.193, 4.976, 11.58], [6.563, 3.997, 18.851], [6.157, 2.769, 20.39], [2.58, 2.95, 22.496], [4.331, 4.364, 22.982], [3.065, 7.602, 16.804], [9.66, 3.505, 20.339], [4.33, 9.611, 22.995], [6.085, 5.476, 22.702], [5.754, 7.78, 20.414], [9.579, 2.946, 22.5], [0.83, 4.362, 22.982], [2.417, 7.981, 20.389], [3.072, 5.419, 16.574], [2.58, 0.224, 22.699], [9.457, 7.816, 20.276], [4.329, 8.237, 24.467], [9.654, 0.407, 20.146], [7.826, 2.989, 24.455], [6.991, 7.917, 17.379], [6.389, 6.371, 18.859], [9.581, 1.695, 24.084], [2.58, 8.198, 22.512], [4.327, 2.992, 24.453], [0.831, 9.61, 22.995], [9.355, 0.567, 14.978], [8.232, 9.484, 20.807], [7.579, 9.372, 16.199], [9.254, 5.069, 16.565], [9.747, 5.335, 14.592], [7.832, 4.362, 22.985], [0.83, 5.796, 24.513], [8.273, 1.932, 20.201], [4.331, 0.553, 24.512], [6.078, 2.952, 22.498], [6.078, 8.199, 22.512], [8.857, 7.884, 18.341], [7.538, 6.164, 16.361], [0.831, 0.552, 24.514], [0.833, 2.99, 24.453], [8.968, 4.929, 18.853], [2.581, 6.943, 24.091], [8.288, 0.591, 12.536], [7.836, 5.796, 24.516], [9.58, 0.219, 22.704], [6.082, 0.224, 22.702], [0.774, 6.979, 20.104], [7.703, 4.281, 20.917], [0.885, 4.282, 20.931], [0.623, 9.489, 20.799], [9.582, 5.474, 22.698], [9.579, 8.195, 22.511], [4.33, 5.797, 24.511], [4.226, -0.057, 18.994], [7.829, 9.609, 22.997], [6.081, 1.7, 24.083], [3.113, 7.982, 14.897], [2.465, 2.937, 20.344], [2.664, 3.931, 18.647], [0.433, 2.018, 19.996], [2.581, 1.7, 24.081], [4.313, 9.342, 20.859], [2.579, 5.476, 22.697], [5.705, 1.246, 19.32], [7.822, 6.674, 20.652], [7.805, 9.871, 14.212], [7.831, 0.551, 24.517], [9.582, 6.942, 24.091], [0.831, 8.237, 24.467], [6.082, 6.945, 24.093], [0.684, 4.513, 16.823], [7.826, 8.236, 24.469], [2.491, 2.714, 16.335], [7.375, 1.366, 17.243], [1.073, 10.179, 13.15], [7.533, 9.636, 10.536], [7.843, 1.89, 10.334], [5.467, 4.984, 16.966], [9.214, 2.654, 13.958], [1.552, 5.996, 14.547], [5.918, 8.982, 18.808], [1.072, 7.381, 16.414], [8.39, 6.666, 13.14], [4.053, 6.819, 20.353], [3.92, 0.507, 17.1], [2.867, 8.734, 18.527], [4.356, 7.762, 13.051], [9.576, 0.113, 18.287], [8.538, 3.387, 16.137], [10.24, 9.383, 16.47], [2.969, 1.128, 19.876], [3.86, 1.398, 14.614]]}, "notes_on_the_results": {"known_limit": "Where our DFT code holds a lanthanide's 4f shell in the core, it uses pslibrary's PAW files with an added f projector. That projector was set by agreement with VASP, so a repeat in VASP isn't wholly independent. "}, "run_times": ["melt and quench of 2 cells with the learned potential PET-MAD, 64 runs (163 atoms): 4,009 to 5,451 s each on 4 vCPUs (AMD EPYC).", "r²SCAN relaxation in our DFT code, 128 runs (163 atoms): 138 to 1,197 s each on 16 vCPUs (AMD EPYC, Intel Xeon).", "HSE06 single point in our DFT code, 4 runs (163 atoms): 580 to 788 s each on 16 vCPUs (AMD EPYC)."]}